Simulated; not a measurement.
{"formula": "Sr2CoIrSi2", "space_group": "P-4m2", "property": "one free layer's structure and bands, and the energy to peel it off the crystal", "method": {"name": "r²SCAN+rVV10", "program": "dft", "known_error": "In our tests its exfoliation energies lay within the wide scatter of measurements for three crystals and 35% under the one measurement for a fourth, and of gapless layers only graphene has been compared, whose work function it put 0.3 eV too low."}, "notes": ["The layer's values leave out spin–orbit coupling.", "The layer was relaxed with about 14 Å of vacuum between its images, keeping its symmetry, and wasn't tested for distortions or unstable vibrations. Its cell is converged to about 0.3% by its stress, with any steps made between relaxations in fixed cells.", "The space group and the ground state are the bulk crystal's, as are the sizes of the errors in the later notes, though their warnings about the method hold for the layer too.", "The remaining notes are on the crystal's structure and ground state.", "r²SCAN puts the magnetic metals Cr, Fe and Co too low in energy beside many of their compounds, so one that has been made can seem unstable, most of all where that element is among its competing phases."], "caution": "Some of these results are doubtful; see the notes after them.", "values": {"exfoliation_energy_meV_per_Å2": 54.7, "exfoliation_energy_meV_per_atom": 145, "layer_band_gap_eV": 0.0, "layer_states_at_fermi_level_per_eV_per_atom": 0.86, "layer_work_function_eV": 2.77, "layer_magnetic_order": "none", "layer_thickness_between_outermost_nuclei_Å": 5.29, "layer_strain_when_freed_percent": 0.0, "layer_spacing_in_the_crystal_Å": 8.86, "shortest_contact_between_layers_Å": 4.46}, "structure": {"free_layer": {"layer_group_in_its_standard_setting": "p-4m2", "cell": {"a": 3.985, "b": 3.985, "gamma": 90.0}, "columns": ["element", "x", "y", "height_Å"], "atoms": [["Sr", 0.5, 0.0, -2.645], ["Sr", 0.0, 0.5, 2.645], ["Co", 0.0, 0.0, 0.0], ["Ir", 0.5, 0.5, 0.0], ["Si", 0.0, 0.5, -1.211], ["Si", 0.5, 0.0, 1.211]], "relaxed_in": "r²SCAN+rVV10"}, "bulk_crystal": {"cell": {"a": 3.985, "c": 8.863}, "sites": [["Sr", "2g", 0, 0.5, 0.3051], ["Co", "1a", 0, 0, 0], ["Ir", "1b", 0.5, 0.5, 0], ["Si", "2g", 0, 0.5, 0.8648]], "relaxed_in": "r²SCAN+rVV10", "starting_structure": "a calculated one from the Open Quantum Materials Database"}}, "ground_state": {"method": "r²SCAN+rVV10", "program": "dft", "energy_above_hull_meV_per_atom": 10, "magnetic_order": "none"}, "notes_on_the_results": {"notes": ["Those differ slightly, which adds to the error of any difference between the runs, and can by itself fail a check.", "The shortest contact between the crystal's layers is Sr–Sr, which may be partly a chemical bond, unlike those in the van der Waals crystals of our tests."]}, "run_times": {"this_property": ["r²SCAN+rVV10 single point, 2 runs (6 atoms): 16 s (196 k-points, cell with vacuum) and 28 s (1,568 k-points) on 4 vCPUs (AMD EPYC).", "r²SCAN+rVV10 single point (6 atoms, 1,568 k-points): 23 s on 16 vCPUs (AMD EPYC).", "r²SCAN+rVV10 single point, 3 runs (6 atoms, 196 k-points, cell with vacuum): from 34 s to 2.3 min (spin-polarised) on 4 vCPUs (AMD EPYC), summing to 5.0 min.", "r²SCAN+rVV10 relaxation in a fixed cell, 2 runs (6 atoms, 196 k-points, cell with vacuum, 5 steps): 10 to 11 s each on 16 vCPUs (AMD EPYC).", "r²SCAN+rVV10 single point with band energies (6 atoms, 196 k-points, bands at 96 k-points, cell with vacuum): 8 s on 16 vCPUs (AMD EPYC).", "Together these used 37 vCPU-minutes."]}}